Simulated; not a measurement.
{"formula": "BaTe2F10", "space_group": "C2/c", "property": "point defect", "of": {"defect": "O on F's site", "site": ["F", "8f", 0.061, 0.2538, 0.555]}, "method": {"name": "r²SCAN+rVV10 supercell at one k-point, searched from several starting structures in PBEsol, corrected for its size, and set against HSE06's band edges", "program": "VASP 6.6.1, with our DFT code for the band edges and the permittivity, and pydefect 0.10.1 for the correction", "known_error": "Twenty-four acceptors' levels were 0.26 eV from measured ones on average, and mostly too deep; formation energies were 0.5 eV off for Schottky and Frenkel pairs, nearly all in halides, and a like calculation of neutral oxygen vacancies was 0.8 eV off."}, "notes": ["Charges from +1 to −1 were calculated, in a supercell of 78 atoms whose images lie 10.0 Å apart. There, at one mean-value k-point, away from Γ, VASP relaxed twelve defect structures with PBEsol, and then, with r²SCAN+rVV10, the best at each charge that the defect held. A relaxation stops, often at its first step in the second functional, once it is predicted to gain under 4 meV more in the first or 8 meV in the second, and that gain is counted. One that runs out of steps may have up to 50 meV left. The size correction (after Kumagai and Oba) uses a static permittivity of 6.4 to 10.0 by axis. Of three sites it is on the one that is lowest at a charge of −1, by 0.37 and 0.40 eV in PBEsol. Its other charges were started only there, and on another site its levels may differ. Of the five sites that F has, only three were calculated.", "Only the nearest neighbours are listed, so longer bonds may be left out.", "The remaining notes are on the crystal's structure and ground state.", "The gap of a halide in r²SCAN+rVV10 is typically 25 to 35% too narrow, by our tests."], "caution": "Some of these results are doubtful; see the notes after them.", "values": {"stable_charges": null, "transition_levels": null, "formation_energy_with_fermi_level_at_valence_band_top_eV": null, "formation_energy_with_fermi_level_in_mid_gap_eV": null}, "structure": {"cell": {"a": 17.112, "b": 4.816, "c": 9.992, "beta": 111.54}, "sites": [["Ba", "4e", 0, 0.04, 0.25], ["Te", "8f", 0.1606, 0.452, 0.5642], ["F", "8f", 0.061, 0.2538, 0.555], ["F", "8f", 0.0737, 0.4389, 0.8695], ["F", "8f", 0.1094, 0.2747, 0.1522], ["F", "8f", 0.1676, 0.0968, 0.4625], ["F", "8f", 0.2024, 0.2612, 0.7485]], "relaxed_in": "r²SCAN+rVV10", "starting_structure": "a calculated one from the Materials Project"}, "ground_state": {"method": "r²SCAN+rVV10", "program": "our DFT code", "energy_above_hull_meV_per_atom": 0, "magnetic_order": "none"}, "notes_on_the_results": {"notes": ["The band edges are HSE06's, by our DFT code, 6.6 eV apart. Aligned by the mean electrostatic potential, HSE06's valence-band top lies 0.64 eV below r²SCAN+rVV10's, and its conduction-band bottom 0.41 eV above r²SCAN+rVV10's, whose gap is 5.51 eV with the supercell's settings. These values leave out spin–orbit coupling, which narrows the ground state's gap by 0.10 eV. Unless it is said below, a deep level stays put while those edges move, so its depth changes by that edge's shift.", "The defect's levels aren't settled, since at a charge of +1 a run didn't finish or didn't settle.", "The study goes on without counting those runs of the defect, so none of the numbers below is settled. As the Fermi level rises through the gap, the defect's charge goes from +1 to −1. (+1/−1) lies 2.16 eV above the valence-band top and 4.40 eV below the conduction-band bottom. It takes more than one electron at once (negative U), and there the charge 0 lies 0.20 eV higher. A missing state could only deepen the acceptor level.", "At a charge of −1, it has 1 Te at 1.82 Å and 1 Ba at 2.69 Å, where F had 1 Te at 1.92 Å. At a charge of +1, it has 1 Te at 1.78 Å, where F had 1 Te at 1.92 Å, and lies 0.3 Å off the site, and one F atom has moved 1.6 Å towards the defect's site.", "Formation energy, not settled: 0.42 eV with the Fermi level in mid-gap (−0.62 eV at the valence-band top and −2.86 eV at the conduction-band bottom), under the conditions of growth that favour the defect most, with chemical potentials, counted from the elements at 0 K, of −1.10 eV for O and −2.66 eV for F, in equilibrium with O₂ gas at 1000 K and 1 bar, solid BaTeF₆ (structure by analogy) and solid Te₂O₃F₂ from the Materials Project. Where the energy is below zero, the defect would form until it had moved the Fermi level.", "At a charge of 0 the defect can capture an electron from the conduction-band bottom, which frees 4.60 eV. Its luminescence isn't settled, since its levels aren't, so these numbers are only for information. The atoms then move, by 5.0 amu^½ Å in mass-weighted distance, and give 2.01 eV to phonons, so the emission peaks at 2.59 eV. Of that relaxation, 0.50 eV is the correction for the cell's size, mostly for the ions' polarisation beyond it. The motion and its forces are only those within the cell. By the forces that set off that motion, the phonons' mean energy is 42 meV, and so the Huang–Rhys factor is 47. That makes the band 0.69 eV wide at half its height in the cold, and 0.84 eV at 300 K. The two states' parabolas cross 0.83 eV up, which is the classical barrier to capture without light. Any error in HSE06's gap passes into these energies. This capture is at the level (0/−1), 1.96 eV above the valence-band top and 4.60 eV below the conduction-band bottom. That isn't among the levels above, since the state at a charge of 0 misses being stable by 0.20 eV where it comes nearest. In that state, with one unpaired electron and 85% of the atoms' spin on one O, it has 1 Te at 1.98 Å, 1 F at 2.40 Å and 1 Ba at 2.91 Å, where F had 1 Te at 1.92 Å, 1 F at 2.45 Å and 1 Ba at 2.90 Å.", "At a charge of +1 at least one starting structure didn't settle, or rearranged the whole cell, and is left out."]}, "run_times": {"this_property": ["Our DFT code, r²SCAN single point (26 atoms, 30 k-points): 13 s on 4 vCPUs (AMD EPYC).", "Our DFT code, r²SCAN single point (26 atoms, 108 k-points): 18 s on 16 vCPUs (AMD EPYC).", "Our DFT code, r²SCAN single point with band energies, 3 runs (26 atoms, 30 k-points): from 12 s (bands at 33 k-points) to 14 s (bands at 67 k-points) on 16 vCPUs (AMD EPYC), summing to 39 s.", "Our DFT code, HSE06 single point with band energies (26 atoms, 16 k-points, bands at 4 k-points): 2.2 min on 16 vCPUs (AMD EPYC).", "Our DFT code, r²SCAN single point with band energies (26 atoms, 60 k-points, bands at 4 k-points): 23 s on 4 vCPUs (Intel Xeon 6975P-C).", "Our DFT code, r²SCAN DFPT Γ-point phonons, permittivity and Born charges with their ground state (26 atoms, 30 k-points, further k-points of its own for the field's response): 77 s on 16 vCPUs (AMD EPYC).", "pydefect, finite-size charge corrections, 12 runs: 2 to 3 s each on 4 vCPUs, summing to 35 s.", "Its runs, timed or not, include those on the perfect crystal, and any on an element, but not those behind its hull of competing phases."]}}